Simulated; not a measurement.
{"material": "amorphous Be₂Ta₂O₇ on GaN", "family": "amorphous insulators on GaN and silicon carbide", "design": {"channel": "GaN", "host": "Ta", "guest": "Be", "share": 0.5, "nitrogen": 0}, "what": "one periodic stack of amorphous Be₂Ta₂O₇ and GaN(0001), with two interfaces", "formula": "Be22Ga120Ta22H18N120O86", "method": "Quenched from the melt with the learned potential PET-MAD, and partly relaxed in r²SCAN with the channel's inner planes held. The barriers use this stack's line-up, HSE06 edges for the channel, and dielectric-dependent PBE0 edges for the vibrating glass. The channel is two mirrored halves, whose backs are capped with hydrogen and face each other across a gap.", "check_against_measurements": {"summary": "Barriers for holes were compared with 18 photoemission values from three groups, mostly of simple oxides on GaN. A change of insulator within one group's values was 0.63 eV off, against 1.03 eV for predicting no change, but among the metal oxides alone it was hardly better than predicting no change. Barriers for electrons failed the same check (1.6 eV off, no better than no change), and oxynitrides, the interface's own dipole and the other properties are unchecked.", "properties": {"barrier for holes": {"bar": "missed, with an error in a change of 0.63 eV, where 0.5 was allowed and predicting no change gives 1.03", "least_change_taken_as_resolved": "0.65 eV"}}, "failed": {"barrier for electrons": "an error in a change of 1.63 eV, against a bar of 0.50 and 1.60 for predicting no change"}}, "known_limit": "Against 12 measured cases on GaN and SiC, ten of this method's conduction edges were within about 0.8 eV, as often high as low. MgO's was about 3 eV too low, and that of an oxide of Al and Ti 1.5 eV too high. So a change in the barrier for electrons between insulators was no better than predicting none.", "caveats": ["By our own rule, a cell is partly crystallised if its cations' strongest Bragg peak is over half a perfect crystal's. Glassy ones have 0.15 to 0.4 of it, and some lie between.", "The hybrid's gaps of these glasses can miss those of real films by about 2 eV either way. Silica's is 9.9 eV against a measured 8.9 (Afanas'ev and Stesmans, 2000), and MgO's barriers on GaN are 2.3 eV for holes and 0.1 for electrons, against a measured 1.2 and 2.8 (Supardan and colleagues, 2019)."], "against_photoemission": "This very pair wasn't compared. In the check's Ta₂O₅ on GaN, the insulator's conduction edge over the channel's valence edge is 0.78 eV above one group's measured value, and the barrier for holes is 0.44 eV above one group's measured value. This design may miss by another amount.", "quench_ps": 14.4, "partly_crystallised": false, "strongest_bragg_peak_of_the_cations": 0.192, "barriers_ev": {"electrons": 1.779, "holes": 1.266}, "r2scan_gap_at_one_k_point_ev": 2.378, "largest_force_left_ev_angstrom": 0.04, "structure_from_learned_potential": {"lattice_angstrom": [[9.567, 5.524, 0.0], [-9.567, 5.524, 0.0], [0.0, 0.0, 45.621]], "sites_fractional": [["Ga", 0.0046, 0.5022, 0.6152], ["Ga", 0.1666, 0.8315, 0.6178], ["Ga", 0.0018, 0.0051, 0.6142], ["Ga", 0.1675, 0.3328, 0.6138], ["Ga", 0.3419, 0.6711, 0.615], ["Ga", 0.3401, 0.1649, 0.6163], ["Ga", 0.4963, 0.4977, 0.6147], ["Ga", 0.6697, 0.8375, 0.6151], ["Ga", 0.4973, 0.9955, 0.6144], ["Ga", 0.6672, 0.3335, 0.6082], ["Ga", 0.8316, 0.6734, 0.6176], ["Ga", 0.8324, 0.1677, 0.6135], ["N", 0.1711, 0.6687, 0.6021], ["N", 0.33, 0.9961, 0.6014], ["N", 0.1739, 0.1679, 0.6017], ["N", 0.332, 0.4997, 0.6003], ["N", 0.5045, 0.8356, 0.5993], ["N", 0.5016, 0.3348, 0.6], ["N", 0.664, 0.6657, 0.6017], ["N", 0.835, 0.0037, 0.5998], ["N", 0.6635, 0.1655, 0.6001], ["N", 0.8353, 0.5052, 0.6031], ["N", 0.001, 0.8342, 0.6022], ["N", 0.0005, 0.3347, 0.6], ["Ga", 0.1683, 0.6679, 0.5588], ["Ga", 0.3323, 0.999, 0.5586], ["Ga", 0.1678, 0.1667, 0.5584], ["Ga", 0.333, 0.5004, 0.558], ["Ga", 0.5007, 0.8333, 0.5577], ["Ga", 0.4983, 0.3334, 0.5572], ["Ga", 0.6663, 0.6668, 0.5587], ["Ga", 0.8332, 1.0, 0.5577], ["Ga", 0.6659, 0.1646, 0.5571], ["Ga", 0.8355, 0.5029, 0.5581], ["Ga", 0.0008, 0.8335, 0.559], ["Ga", 0.0004, 0.3336, 0.5578], ["N", 0.0, 0.5, 0.5441], ["N", 0.1667, 0.8333, 0.5441], ["N", 0.0, 0.0, 0.5441], ["N", 0.1667, 0.3333, 0.5441], ["N", 0.3333, 0.6667, 0.5441], ["N", 0.3333, 0.1667, 0.5441], ["N", 0.5, 0.5, 0.5441], ["N", 0.6667, 0.8333, 0.5441], ["N", 0.5, 0.0, 0.5441], ["N", 0.6667, 0.3333, 0.5441], ["N", 0.8333, 0.6667, 0.5441], ["N", 0.8333, 0.1667, 0.5441], ["Ga", 0.0, 0.5, 0.5012], ["Ga", 0.1667, 0.8333, 0.5012], ["Ga", 0.0, 0.0, 0.5012], ["Ga", 0.1667, 0.3333, 0.5012], ["Ga", 0.3333, 0.6667, 0.5012], ["Ga", 0.3333, 0.1667, 0.5012], ["Ga", 0.5, 0.5, 0.5012], ["Ga", 0.6667, 0.8333, 0.5012], ["Ga", 0.5, 0.0, 0.5012], ["Ga", 0.6667, 0.3333, 0.5012], ["Ga", 0.8333, 0.6667, 0.5012], ["Ga", 0.8333, 0.1667, 0.5012], ["N", 0.1667, 0.6667, 0.4871], ["N", 0.3333, 1.0, 0.4871], ["N", 0.1667, 0.1667, 0.4871], ["N", 0.3333, 0.5, 0.4871], ["N", 0.5, 0.8333, 0.4871], ["N", 0.5, 0.3333, 0.4871], ["N", 0.6667, 0.6667, 0.4871], ["N", 0.8333, 1.0, 0.4871], ["N", 0.6667, 0.1667, 0.4871], ["N", 0.8333, 0.5, 0.4871], ["N", 0.0, 0.8333, 0.4871], ["N", 1.0, 0.3333, 0.4871], ["Ga", 0.1667, 0.6667, 0.4442], ["Ga", 0.3333, 1.0, 0.4442], ["Ga", 0.1667, 0.1667, 0.4442], ["Ga", 0.3333, 0.5, 0.4442], ["Ga", 0.5, 0.8333, 0.4442], ["Ga", 0.5, 0.3333, 0.4442], ["Ga", 0.6667, 0.6667, 0.4442], ["Ga", 0.8333, 1.0, 0.4442], ["Ga", 0.6667, 0.1667, 0.4442], ["Ga", 0.8333, 0.5, 0.4442], ["Ga", 0.0, 0.8333, 0.4442], ["Ga", 1.0, 0.3333, 0.4442], ["N", 0.0, 0.5, 0.4302], ["N", 0.1667, 0.8333, 0.4302], ["N", 0.0, 0.0, 0.4302], ["N", 0.1667, 0.3333, 0.4302], ["N", 0.3333, 0.6667, 0.4302], ["N", 0.3333, 0.1667, 0.4302], ["N", 0.5, 0.5, 0.4302], ["N", 0.6667, 0.8333, 0.4302], ["N", 0.5, 0.0, 0.4302], ["N", 0.6667, 0.3333, 0.4302], ["N", 0.8333, 0.6667, 0.4302], ["N", 0.8333, 0.1667, 0.4302], ["Ga", 0.0, 0.5, 0.3873], ["Ga", 0.1667, 0.8333, 0.3873], ["Ga", 0.0, 0.0, 0.3873], ["Ga", 0.1667, 0.3333, 0.3873], ["Ga", 0.3333, 0.6667, 0.3873], ["Ga", 0.3333, 0.1667, 0.3873], ["Ga", 0.5, 0.5, 0.3873], ["Ga", 0.6667, 0.8333, 0.3873], ["Ga", 0.5, 0.0, 0.3873], ["Ga", 0.6667, 0.3333, 0.3873], ["Ga", 0.8333, 0.6667, 0.3873], ["Ga", 0.8333, 0.1667, 0.3873], ["N", 0.1667, 0.6667, 0.3733], ["N", 0.3333, 1.0, 0.3733], ["N", 0.1667, 0.1667, 0.3733], ["N", 0.3333, 0.5, 0.3733], ["N", 0.5, 0.8333, 0.3733], ["N", 0.5, 0.3333, 0.3733], ["N", 0.6667, 0.6667, 0.3733], ["N", 0.8333, 1.0, 0.3733], ["N", 0.6667, 0.1667, 0.3733], ["N", 0.8333, 0.5, 0.3733], ["N", 0.0, 0.8333, 0.3733], ["N", 1.0, 0.3333, 0.3733], ["H", 0.3333, 1.0, 0.3509], ["H", 0.1667, 0.1667, 0.3509], ["H", 0.3333, 0.5, 0.3509], ["H", 0.5, 0.8333, 0.3509], ["H", 0.6667, 0.6667, 0.3509], ["H", 0.6667, 0.1667, 0.3509], ["H", 0.8333, 0.5, 0.3509], ["H", 0.0, 0.8333, 0.3509], ["H", 1.0, 0.3333, 0.3509], ["Ga", 0.0052, 0.5048, 0.0027], ["Ga", 0.1648, 0.8313, 0.0008], ["Ga", 0.0018, 0.0007, 0.9994], ["Ga", 0.1611, 0.3314, 0.0001], ["Ga", 0.3321, 0.6694, 0.9998], ["Ga", 0.3337, 0.1709, 0.0001], ["Ga", 0.5017, 0.5018, 0.0001], ["Ga", 0.663, 0.8322, 0.9987], ["Ga", 0.5023, 0.9989, 0.0008], ["Ga", 0.6615, 0.3293, 0.001], ["Ga", 0.8325, 0.6695, 0.0002], ["Ga", 0.8329, 0.1734, 0.9979], ["N", 0.1696, 0.6707, 0.016], ["N", 0.3335, 0.0017, 0.0125], ["N", 0.1646, 0.1671, 0.0145], ["N", 0.3309, 0.4993, 0.0123], ["N", 0.4993, 0.8315, 0.0149], ["N", 0.4987, 0.3354, 0.0148], ["N", 0.6675, 0.6694, 0.0145], ["N", 0.833, 0.0031, 0.011], ["N", 0.6676, 0.1661, 0.0151], ["N", 0.8321, 0.5005, 0.0126], ["N", 0.9991, 0.8343, 0.0145], ["N", 0.9977, 0.3331, 0.0148], ["Ga", 0.1679, 0.6676, 0.0578], ["Ga", 0.3336, 0.0004, 0.0564], ["Ga", 0.1662, 0.1666, 0.0569], ["Ga", 0.3329, 0.5, 0.0562], ["Ga", 0.5002, 0.8329, 0.057], ["Ga", 0.4997, 0.3336, 0.0571], ["Ga", 0.6669, 0.6675, 0.0569], ["Ga", 0.8331, 0.0006, 0.0555], ["Ga", 0.6675, 0.1664, 0.0571], ["Ga", 0.8329, 0.5002, 0.0566], ["Ga", 0.9999, 0.8336, 0.057], ["Ga", 0.9993, 0.3322, 0.0571], ["N", 0.0, 0.5, 0.071], ["N", 0.1667, 0.8333, 0.071], ["N", 0.0, 0.0, 0.071], ["N", 0.1667, 0.3333, 0.071], ["N", 0.3333, 0.6667, 0.071], ["N", 0.3333, 0.1667, 0.071], ["N", 0.5, 0.5, 0.071], ["N", 0.6667, 0.8333, 0.071], ["N", 0.5, 0.0, 0.071], ["N", 0.6667, 0.3333, 0.071], ["N", 0.8333, 0.6667, 0.071], ["N", 0.8333, 0.1667, 0.071], ["Ga", 0.0, 0.5, 0.1139], ["Ga", 0.1667, 0.8333, 0.1139], ["Ga", 0.0, 0.0, 0.1139], ["Ga", 0.1667, 0.3333, 0.1139], ["Ga", 0.3333, 0.6667, 0.1139], ["Ga", 0.3333, 0.1667, 0.1139], ["Ga", 0.5, 0.5, 0.1139], ["Ga", 0.6667, 0.8333, 0.1139], ["Ga", 0.5, 0.0, 0.1139], ["Ga", 0.6667, 0.3333, 0.1139], ["Ga", 0.8333, 0.6667, 0.1139], ["Ga", 0.8333, 0.1667, 0.1139], ["N", 0.1667, 0.6667, 0.1279], ["N", 0.3333, 1.0, 0.1279], ["N", 0.1667, 0.1667, 0.1279], ["N", 0.3333, 0.5, 0.1279], ["N", 0.5, 0.8333, 0.1279], ["N", 0.5, 0.3333, 0.1279], ["N", 0.6667, 0.6667, 0.1279], ["N", 0.8333, 1.0, 0.1279], ["N", 0.6667, 0.1667, 0.1279], ["N", 0.8333, 0.5, 0.1279], ["N", 0.0, 0.8333, 0.1279], ["N", 1.0, 0.3333, 0.1279], ["Ga", 0.1667, 0.6667, 0.1708], ["Ga", 0.3333, 1.0, 0.1708], ["Ga", 0.1667, 0.1667, 0.1708], ["Ga", 0.3333, 0.5, 0.1708], ["Ga", 0.5, 0.8333, 0.1708], ["Ga", 0.5, 0.3333, 0.1708], ["Ga", 0.6667, 0.6667, 0.1708], ["Ga", 0.8333, 1.0, 0.1708], ["Ga", 0.6667, 0.1667, 0.1708], ["Ga", 0.8333, 0.5, 0.1708], ["Ga", 0.0, 0.8333, 0.1708], ["Ga", 1.0, 0.3333, 0.1708], ["N", 0.0, 0.5, 0.1848], ["N", 0.1667, 0.8333, 0.1848], ["N", 0.0, 0.0, 0.1848], ["N", 0.1667, 0.3333, 0.1848], ["N", 0.3333, 0.6667, 0.1848], ["N", 0.3333, 0.1667, 0.1848], ["N", 0.5, 0.5, 0.1848], ["N", 0.6667, 0.8333, 0.1848], ["N", 0.5, 0.0, 0.1848], ["N", 0.6667, 0.3333, 0.1848], ["N", 0.8333, 0.6667, 0.1848], ["N", 0.8333, 0.1667, 0.1848], ["Ga", 0.0, 0.5, 0.2277], ["Ga", 0.1667, 0.8333, 0.2277], ["Ga", 0.0, 0.0, 0.2277], ["Ga", 0.1667, 0.3333, 0.2277], ["Ga", 0.3333, 0.6667, 0.2277], ["Ga", 0.3333, 0.1667, 0.2277], ["Ga", 0.5, 0.5, 0.2277], ["Ga", 0.6667, 0.8333, 0.2277], ["Ga", 0.5, 0.0, 0.2277], ["Ga", 0.6667, 0.3333, 0.2277], ["Ga", 0.8333, 0.6667, 0.2277], ["Ga", 0.8333, 0.1667, 0.2277], ["N", 0.1667, 0.6667, 0.2417], ["N", 0.3333, 1.0, 0.2417], ["N", 0.1667, 0.1667, 0.2417], ["N", 0.3333, 0.5, 0.2417], ["N", 0.5, 0.8333, 0.2417], ["N", 0.5, 0.3333, 0.2417], ["N", 0.6667, 0.6667, 0.2417], ["N", 0.8333, 1.0, 0.2417], ["N", 0.6667, 0.1667, 0.2417], ["N", 0.8333, 0.5, 0.2417], ["N", 0.0, 0.8333, 0.2417], ["N", 1.0, 0.3333, 0.2417], ["H", 0.3333, 1.0, 0.2641], ["H", 0.1667, 0.1667, 0.2641], ["H", 0.3333, 0.5, 0.2641], ["H", 0.5, 0.8333, 0.2641], ["H", 0.6667, 0.6667, 0.2641], ["H", 0.6667, 0.1667, 0.2641], ["H", 0.8333, 0.5, 0.2641], ["H", 0.0, 0.8333, 0.2641], ["H", 1.0, 0.3333, 0.2641], ["O", 0.4313, 0.1461, 0.7481], ["O", 0.68, 0.5267, 0.8208], ["Be", 0.3728, 0.5787, 0.8158], ["Ta", 0.8544, 0.196, 0.7833], ["Ta", 0.2587, 0.7087, 0.7592], ["O", 0.8315, 0.2085, 0.6524], ["Be", 0.0038, 0.4963, 0.8048], ["O", 0.2835, 0.4142, 0.8125], ["O", 0.2817, 0.5613, 0.7504], ["O", 0.17, 0.9995, 0.9145], ["O", 0.3375, 0.8418, 0.9169], ["O", 0.482, 0.33, 0.7025], ["Be", 0.255, 0.4633, 0.7219], ["Ta", 0.1842, 0.2003, 0.9353], ["O", 0.4638, 0.4586, 0.8623], ["O", 0.0563, 0.714, 0.9115], ["O", 0.4535, 0.4552, 0.6541], ["O", 0.3391, 0.6298, 0.85], ["Ta", 0.8832, 0.5272, 0.7447], ["O", 0.0619, 0.5972, 0.7736], ["Ta", 0.0076, 0.8319, 0.9349], ["O", 0.2431, 0.7118, 0.7127], ["O", 0.3355, 0.6875, 0.799], ["O", 0.0775, 0.1602, 0.8328], ["Ta", 0.5039, 0.8338, 0.9317], ["O", 0.8414, 0.2258, 0.9573], ["Be", 0.741, 0.1827, 0.6813], ["O", 0.6959, 0.206, 0.8034], ["O", 0.5135, 0.8388, 0.6992], ["O", 0.116, 0.2977, 0.9591], ["Ta", 0.1531, 0.8231, 0.699], ["O", 0.0072, 0.3503, 0.8084], ["Be", 0.3645, 0.6977, 0.6985], ["Ta", 0.6572, 0.6401, 0.9322], ["O", 0.6198, 0.2739, 0.963], ["O", 0.0857, 0.9671, 0.7897], ["O", 0.7502, 0.3198, 0.9085], ["O", 0.9756, 0.0166, 0.6537], ["Ta", 0.6202, 0.8938, 0.7351], ["O", 0.1438, 0.3232, 0.6542], ["O", 0.3407, 0.9871, 0.7005], ["Ta", 0.9657, 0.9594, 0.8179], ["O", 0.4824, 0.1224, 0.9138], ["O", 0.6348, 0.8051, 0.9585], ["O", 0.7427, 0.681, 0.8599], ["O", 0.6084, 0.1877, 0.6865], ["Be", 0.1538, 0.2443, 0.7546], ["Ta", 0.2621, 0.7525, 0.8309], ["O", 0.0247, 0.1417, 0.9076], ["O", 0.8625, 0.2246, 0.7031], ["O", 0.6363, 0.9972, 0.9134], ["O", 0.3655, 0.558, 0.6992], ["O", 0.1555, 0.8119, 0.6583], ["O", 0.4063, 0.6854, 0.653], ["O", 0.8729, 0.9633, 0.8609], ["O", 0.8363, 0.6987, 0.959], ["O", 0.3245, 0.8922, 0.8602], ["Be", 0.9602, 0.2978, 0.7312], ["O", 0.3335, 0.7011, 0.9598], ["O", 0.7705, 0.9021, 0.7114], ["O", 0.0184, 0.4415, 0.9157], ["O", 0.2512, 0.3132, 0.7272], ["Ta", 0.6445, 0.3294, 0.8204], ["O", 0.5406, 0.6944, 0.9096], ["O", 0.0152, 0.8841, 0.6999], ["O", 0.6063, 0.7458, 0.7581], ["O", 0.528, 0.4539, 0.766], ["Ta", 0.321, 0.4933, 0.8803], ["Ta", 0.6563, 0.1722, 0.9356], ["O", 0.4517, 0.2852, 0.8176], ["O", 0.2617, 0.2314, 0.7746], ["O", 0.5382, 0.5219, 0.9607], ["Be", 0.3356, 0.3148, 0.8024], ["O", 0.6612, 0.5077, 0.9094], ["Ta", 0.4088, 0.299, 0.7428], ["O", 0.2969, 0.3497, 0.9108], ["O", 0.0117, 0.4965, 0.6557], ["O", 0.0048, 0.2172, 0.7552], ["O", 0.8845, 0.3529, 0.7549], ["O", 0.8608, 0.052, 0.8028], ["O", 0.4008, 0.1805, 0.6545], ["O", 0.6828, 0.8652, 0.6551], ["O", 0.0326, 0.9949, 0.9588], ["O", 0.7208, 0.0649, 0.7536], ["O", 0.4918, 0.9697, 0.6537], ["Be", 0.8978, 0.3792, 0.8923], ["O", 0.9899, 0.6437, 0.7153], ["Be", 0.1312, 0.3308, 0.8236], ["Ta", 0.3263, 0.0099, 0.8925], ["O", 0.5403, 0.9923, 0.9617], ["Be", 0.5942, 0.5803, 0.8432], ["Be", 0.4566, 0.0722, 0.6741], ["O", 0.818, 0.7081, 0.6569], ["Be", 0.1766, 0.9093, 0.7778], ["O", 0.1244, 0.7869, 0.9614], ["Be", 0.4474, 0.301, 0.8559], ["Be", 0.8206, 0.8203, 0.8771], ["Ta", 0.8754, 0.6258, 0.8418], ["Be", 0.4079, 0.5555, 0.6684], ["O", 0.058, 0.5086, 0.9644], ["O", 0.3129, 0.199, 0.9611], ["O", 0.8064, 0.7965, 0.8029], ["O", 0.2494, 0.8555, 0.7995], ["Ta", 0.1605, 0.6403, 0.9316], ["O", 0.8041, 0.6184, 0.7655], ["O", 0.273, 0.5906, 0.9078], ["Ta", 0.8599, 0.871, 0.678], ["O", 0.8644, 0.518, 0.8738], ["O", 0.8776, 0.2495, 0.8717], ["O", 0.3426, 0.1544, 0.8695], ["Ta", 0.0117, 0.3475, 0.6743], ["Be", 0.9946, 0.3592, 0.9466], ["Be", 0.5339, 0.8527, 0.6645], ["O", 0.8502, 0.8051, 0.9103], ["O", 0.5356, 0.6298, 0.8155], ["Be", 0.3717, 0.9898, 0.7361], ["O", 0.6149, 0.3204, 0.8604], ["O", 0.0008, 0.8237, 0.8418], ["Ta", 0.9798, 0.1631, 0.87], ["O", 0.1514, 0.3604, 0.8636], ["O", 0.2049, 0.8748, 0.7463], ["O", 0.0932, 0.4121, 0.7116], ["O", 0.7285, 0.4149, 0.7224], ["O", 0.0736, 0.6206, 0.8332], ["Be", 0.4343, 0.3194, 0.6701], ["Ta", 0.6564, 0.6432, 0.7833], ["Be", 0.6128, 0.306, 0.7041], ["O", 0.4411, 0.8859, 0.7498], ["O", 0.8489, 0.471, 0.813], ["Be", 0.7108, 0.4203, 0.8907]]}, "structure_after_r2scan": {"lattice_angstrom": [[9.567, 5.524, 0.0], [-9.567, 5.524, 0.0], [0.0, 0.0, 45.621]], "sites_fractional": [["Ga", 0.0044, 0.5014, 0.6156], ["Ga", 0.1665, 0.8307, 0.6178], ["Ga", 0.0014, 0.0042, 0.6145], ["Ga", 0.1672, 0.3321, 0.614], ["Ga", 0.3417, 0.6699, 0.6153], ["Ga", 0.3401, 0.1641, 0.6166], ["Ga", 0.4963, 0.4967, 0.6149], ["Ga", 0.6695, 0.8366, 0.6152], ["Ga", 0.4971, 0.9946, 0.6147], ["Ga", 0.6669, 0.3328, 0.6087], ["Ga", 0.8315, 0.6727, 0.6175], ["Ga", 0.8322, 0.1672, 0.6138], ["N", 0.1709, 0.6678, 0.6022], ["N", 0.3303, 0.9955, 0.6015], ["N", 0.1735, 0.1671, 0.6019], ["N", 0.332, 0.499, 0.6004], ["N", 0.5041, 0.8347, 0.5995], ["N", 0.5013, 0.3339, 0.6], ["N", 0.6639, 0.6651, 0.6017], ["N", 0.8351, 0.0033, 0.6], ["N", 0.6635, 0.1649, 0.6003], ["N", 0.8355, 0.5046, 0.6031], ["N", 0.0012, 0.834, 0.6023], ["N", 0.0002, 0.334, 0.6001], ["Ga", 0.1683, 0.6678, 0.559], ["Ga", 0.3323, 0.9989, 0.5588], ["Ga", 0.1678, 0.1666, 0.5587], ["Ga", 0.333, 0.5003, 0.5581], ["Ga", 0.5007, 0.8333, 0.5578], ["Ga", 0.4984, 0.3334, 0.5574], ["Ga", 0.6662, 0.6667, 0.5588], ["Ga", 0.8332, 0.0, 0.5579], ["Ga", 0.6659, 0.1646, 0.5573], ["Ga", 0.8354, 0.5028, 0.5583], ["Ga", 0.0008, 0.8336, 0.5591], ["Ga", 0.0003, 0.3336, 0.5579], ["N", 0.0, 0.5, 0.5441], ["N", 0.1667, 0.8333, 0.5441], ["N", 0.0, 0.0, 0.5441], ["N", 0.1667, 0.3333, 0.5441], ["N", 0.3333, 0.6667, 0.5441], ["N", 0.3333, 0.1667, 0.5441], ["N", 0.5, 0.5, 0.5441], ["N", 0.6667, 0.8333, 0.5441], ["N", 0.5, 0.0, 0.5441], ["N", 0.6667, 0.3333, 0.5441], ["N", 0.8333, 0.6667, 0.5441], ["N", 0.8333, 0.1667, 0.5441], ["Ga", 0.0, 0.5, 0.5012], ["Ga", 0.1667, 0.8333, 0.5012], ["Ga", 0.0, 0.0, 0.5012], ["Ga", 0.1667, 0.3333, 0.5012], ["Ga", 0.3333, 0.6667, 0.5012], ["Ga", 0.3333, 0.1667, 0.5012], ["Ga", 0.5, 0.5, 0.5012], ["Ga", 0.6667, 0.8333, 0.5012], ["Ga", 0.5, 0.0, 0.5012], ["Ga", 0.6667, 0.3333, 0.5012], ["Ga", 0.8333, 0.6667, 0.5012], ["Ga", 0.8333, 0.1667, 0.5012], ["N", 0.1667, 0.6667, 0.4871], ["N", 0.3333, 1.0, 0.4871], ["N", 0.1667, 0.1667, 0.4871], ["N", 0.3333, 0.5, 0.4871], ["N", 0.5, 0.8333, 0.4871], ["N", 0.5, 0.3333, 0.4871], ["N", 0.6667, 0.6667, 0.4871], ["N", 0.8333, 1.0, 0.4871], ["N", 0.6667, 0.1667, 0.4871], ["N", 0.8333, 0.5, 0.4871], ["N", 0.0, 0.8333, 0.4871], ["N", 1.0, 0.3333, 0.4871], ["Ga", 0.1667, 0.6667, 0.4442], ["Ga", 0.3333, 1.0, 0.4442], ["Ga", 0.1667, 0.1667, 0.4442], ["Ga", 0.3333, 0.5, 0.4442], ["Ga", 0.5, 0.8333, 0.4442], ["Ga", 0.5, 0.3333, 0.4442], ["Ga", 0.6667, 0.6667, 0.4442], ["Ga", 0.8333, 1.0, 0.4442], ["Ga", 0.6667, 0.1667, 0.4442], ["Ga", 0.8333, 0.5, 0.4442], ["Ga", 0.0, 0.8333, 0.4442], ["Ga", 1.0, 0.3333, 0.4442], ["N", 0.0, 0.5, 0.4302], ["N", 0.1667, 0.8333, 0.4302], ["N", 0.0, 0.0, 0.4302], ["N", 0.1667, 0.3333, 0.4302], ["N", 0.3333, 0.6667, 0.4302], ["N", 0.3333, 0.1667, 0.4302], ["N", 0.5, 0.5, 0.4302], ["N", 0.6667, 0.8333, 0.4302], ["N", 0.5, 0.0, 0.4302], ["N", 0.6667, 0.3333, 0.4302], ["N", 0.8333, 0.6667, 0.4302], ["N", 0.8333, 0.1667, 0.4302], ["Ga", 0.0, 0.5, 0.3873], ["Ga", 0.1667, 0.8333, 0.3873], ["Ga", 0.0, 0.0, 0.3873], ["Ga", 0.1667, 0.3333, 0.3873], ["Ga", 0.3333, 0.6667, 0.3873], ["Ga", 0.3333, 0.1667, 0.3873], ["Ga", 0.5, 0.5, 0.3873], ["Ga", 0.6667, 0.8333, 0.3873], ["Ga", 0.5, 0.0, 0.3873], ["Ga", 0.6667, 0.3333, 0.3873], ["Ga", 0.8333, 0.6667, 0.3873], ["Ga", 0.8333, 0.1667, 0.3873], ["N", 0.1667, 0.6667, 0.3733], ["N", 0.3333, 1.0, 0.3733], ["N", 0.1667, 0.1667, 0.3733], ["N", 0.3333, 0.5, 0.3733], ["N", 0.5, 0.8333, 0.3733], ["N", 0.5, 0.3333, 0.3733], ["N", 0.6667, 0.6667, 0.3733], ["N", 0.8333, 1.0, 0.3733], ["N", 0.6667, 0.1667, 0.3733], ["N", 0.8333, 0.5, 0.3733], ["N", 0.0, 0.8333, 0.3733], ["N", 1.0, 0.3333, 0.3733], ["H", 0.3333, 1.0, 0.3509], ["H", 0.1667, 0.1667, 0.3509], ["H", 0.3333, 0.5, 0.3509], ["H", 0.5, 0.8333, 0.3509], ["H", 0.6667, 0.6667, 0.3509], ["H", 0.6667, 0.1667, 0.3509], ["H", 0.8333, 0.5, 0.3509], ["H", 0.0, 0.8333, 0.3509], ["H", 1.0, 0.3333, 0.3509], ["Ga", 0.0045, 0.5035, 0.0027], ["Ga", 0.164, 0.8299, 0.0009], ["Ga", 0.0017, 0.9998, 0.9994], ["Ga", 0.1614, 0.3304, 0.0003], ["Ga", 0.3316, 0.6683, 1.0], ["Ga", 0.3335, 0.1695, 1.0], ["Ga", 0.5019, 0.5006, 0.0001], ["Ga", 0.6623, 0.8305, 0.9985], ["Ga", 0.5022, 0.9976, 0.0007], ["Ga", 0.6607, 0.3275, 0.0007], ["Ga", 0.8322, 0.6686, 0.0002], ["Ga", 0.8333, 0.1725, 0.9978], ["N", 0.169, 0.6693, 0.016], ["N", 0.3334, 0.0003, 0.0125], ["N", 0.1647, 0.1661, 0.0145], ["N", 0.3314, 0.4987, 0.0124], ["N", 0.4993, 0.8304, 0.0148], ["N", 0.4986, 0.3339, 0.0147], ["N", 0.6674, 0.6685, 0.0145], ["N", 0.8326, 0.0018, 0.011], ["N", 0.6677, 0.1648, 0.0149], ["N", 0.8314, 0.4992, 0.0126], ["N", 0.9988, 0.8334, 0.0146], ["N", 0.9979, 0.3322, 0.0149], ["Ga", 0.1678, 0.6675, 0.0578], ["Ga", 0.3336, 0.0003, 0.0563], ["Ga", 0.1662, 0.1665, 0.0569], ["Ga", 0.333, 0.4999, 0.0562], ["Ga", 0.5002, 0.8328, 0.0569], ["Ga", 0.4997, 0.3335, 0.057], ["Ga", 0.6669, 0.6674, 0.0568], ["Ga", 0.833, 0.0005, 0.0554], ["Ga", 0.6675, 0.1663, 0.057], ["Ga", 0.8326, 0.5, 0.0565], ["Ga", 0.9997, 0.8336, 0.057], ["Ga", 0.9993, 0.3321, 0.0571], ["N", 0.0, 0.5, 0.071], ["N", 0.1667, 0.8333, 0.071], ["N", 0.0, 0.0, 0.071], ["N", 0.1667, 0.3333, 0.071], ["N", 0.3333, 0.6667, 0.071], ["N", 0.3333, 0.1667, 0.071], ["N", 0.5, 0.5, 0.071], ["N", 0.6667, 0.8333, 0.071], ["N", 0.5, 0.0, 0.071], ["N", 0.6667, 0.3333, 0.071], ["N", 0.8333, 0.6667, 0.071], ["N", 0.8333, 0.1667, 0.071], ["Ga", 0.0, 0.5, 0.1139], ["Ga", 0.1667, 0.8333, 0.1139], ["Ga", 0.0, 0.0, 0.1139], ["Ga", 0.1667, 0.3333, 0.1139], ["Ga", 0.3333, 0.6667, 0.1139], ["Ga", 0.3333, 0.1667, 0.1139], ["Ga", 0.5, 0.5, 0.1139], ["Ga", 0.6667, 0.8333, 0.1139], ["Ga", 0.5, 0.0, 0.1139], ["Ga", 0.6667, 0.3333, 0.1139], ["Ga", 0.8333, 0.6667, 0.1139], ["Ga", 0.8333, 0.1667, 0.1139], ["N", 0.1667, 0.6667, 0.1279], ["N", 0.3333, 1.0, 0.1279], ["N", 0.1667, 0.1667, 0.1279], ["N", 0.3333, 0.5, 0.1279], ["N", 0.5, 0.8333, 0.1279], ["N", 0.5, 0.3333, 0.1279], ["N", 0.6667, 0.6667, 0.1279], ["N", 0.8333, 1.0, 0.1279], ["N", 0.6667, 0.1667, 0.1279], ["N", 0.8333, 0.5, 0.1279], ["N", 0.0, 0.8333, 0.1279], ["N", 1.0, 0.3333, 0.1279], ["Ga", 0.1667, 0.6667, 0.1708], ["Ga", 0.3333, 1.0, 0.1708], ["Ga", 0.1667, 0.1667, 0.1708], ["Ga", 0.3333, 0.5, 0.1708], ["Ga", 0.5, 0.8333, 0.1708], ["Ga", 0.5, 0.3333, 0.1708], ["Ga", 0.6667, 0.6667, 0.1708], ["Ga", 0.8333, 1.0, 0.1708], ["Ga", 0.6667, 0.1667, 0.1708], ["Ga", 0.8333, 0.5, 0.1708], ["Ga", 0.0, 0.8333, 0.1708], ["Ga", 1.0, 0.3333, 0.1708], ["N", 0.0, 0.5, 0.1848], ["N", 0.1667, 0.8333, 0.1848], ["N", 0.0, 0.0, 0.1848], ["N", 0.1667, 0.3333, 0.1848], ["N", 0.3333, 0.6667, 0.1848], ["N", 0.3333, 0.1667, 0.1848], ["N", 0.5, 0.5, 0.1848], ["N", 0.6667, 0.8333, 0.1848], ["N", 0.5, 0.0, 0.1848], ["N", 0.6667, 0.3333, 0.1848], ["N", 0.8333, 0.6667, 0.1848], ["N", 0.8333, 0.1667, 0.1848], ["Ga", 0.0, 0.5, 0.2277], ["Ga", 0.1667, 0.8333, 0.2277], ["Ga", 0.0, 0.0, 0.2277], ["Ga", 0.1667, 0.3333, 0.2277], ["Ga", 0.3333, 0.6667, 0.2277], ["Ga", 0.3333, 0.1667, 0.2277], ["Ga", 0.5, 0.5, 0.2277], ["Ga", 0.6667, 0.8333, 0.2277], ["Ga", 0.5, 0.0, 0.2277], ["Ga", 0.6667, 0.3333, 0.2277], ["Ga", 0.8333, 0.6667, 0.2277], ["Ga", 0.8333, 0.1667, 0.2277], ["N", 0.1667, 0.6667, 0.2417], ["N", 0.3333, 1.0, 0.2417], ["N", 0.1667, 0.1667, 0.2417], ["N", 0.3333, 0.5, 0.2417], ["N", 0.5, 0.8333, 0.2417], ["N", 0.5, 0.3333, 0.2417], ["N", 0.6667, 0.6667, 0.2417], ["N", 0.8333, 1.0, 0.2417], ["N", 0.6667, 0.1667, 0.2417], ["N", 0.8333, 0.5, 0.2417], ["N", 0.0, 0.8333, 0.2417], ["N", 1.0, 0.3333, 0.2417], ["H", 0.3333, 1.0, 0.2641], ["H", 0.1667, 0.1667, 0.2641], ["H", 0.3333, 0.5, 0.2641], ["H", 0.5, 0.8333, 0.2641], ["H", 0.6667, 0.6667, 0.2641], ["H", 0.6667, 0.1667, 0.2641], ["H", 0.8333, 0.5, 0.2641], ["H", 0.0, 0.8333, 0.2641], ["H", 1.0, 0.3333, 0.2641], ["O", 0.4327, 0.1435, 0.748], ["O", 0.6831, 0.5243, 0.8211], ["Be", 0.376, 0.5773, 0.8165], ["Ta", 0.8554, 0.1926, 0.7837], ["Ta", 0.2594, 0.7052, 0.7596], ["O", 0.8309, 0.2064, 0.6528], ["Be", 0.006, 0.4932, 0.8053], ["O", 0.2867, 0.413, 0.8125], ["O", 0.2807, 0.5573, 0.7506], ["O", 0.1695, 0.9972, 0.9148], ["O", 0.336, 0.8413, 0.9177], ["O", 0.4825, 0.3285, 0.7028], ["Be", 0.2545, 0.4601, 0.722], ["Ta", 0.1858, 0.2012, 0.9356], ["O", 0.4678, 0.4567, 0.8626], ["O", 0.0561, 0.714, 0.9112], ["O", 0.4538, 0.454, 0.6543], ["O", 0.3435, 0.6283, 0.8503], ["Ta", 0.8846, 0.524, 0.7452], ["O", 0.0624, 0.5945, 0.7741], ["Ta", 0.0075, 0.8321, 0.935], ["O", 0.2437, 0.7091, 0.7127], ["O", 0.3372, 0.6841, 0.7991], ["O", 0.0827, 0.1603, 0.8323], ["Ta", 0.5005, 0.8269, 0.9317], ["O", 0.8417, 0.2221, 0.957], ["Be", 0.7411, 0.1795, 0.6819], ["O", 0.6953, 0.201, 0.8037], ["O", 0.5136, 0.8364, 0.6993], ["O", 0.1184, 0.2972, 0.9596], ["Ta", 0.1536, 0.8197, 0.6991], ["O", 0.0096, 0.3476, 0.8085], ["Be", 0.3649, 0.6955, 0.6987], ["Ta", 0.6579, 0.6345, 0.9323], ["O", 0.6193, 0.269, 0.9628], ["O", 0.0876, 0.9641, 0.7899], ["O", 0.7507, 0.3128, 0.9082], ["O", 0.9758, 0.015, 0.6541], ["Ta", 0.6203, 0.8895, 0.7353], ["O", 0.1445, 0.324, 0.6542], ["O", 0.3406, 0.984, 0.7007], ["Ta", 0.9678, 0.9563, 0.8181], ["O", 0.4819, 0.1183, 0.9138], ["O", 0.6314, 0.7986, 0.9584], ["O", 0.7467, 0.6787, 0.8601], ["O", 0.6086, 0.1852, 0.6871], ["Be", 0.1542, 0.2406, 0.7545], ["Ta", 0.2647, 0.7497, 0.8311], ["O", 0.0296, 0.142, 0.9074], ["O", 0.8622, 0.2204, 0.7035], ["O", 0.634, 0.9899, 0.9136], ["O", 0.3661, 0.556, 0.6995], ["O", 0.1566, 0.8101, 0.6582], ["O", 0.4049, 0.6832, 0.6533], ["O", 0.8827, 0.9622, 0.861], ["O", 0.8356, 0.6967, 0.9592], ["O", 0.324, 0.8888, 0.8605], ["Be", 0.9602, 0.2939, 0.7315], ["O", 0.3308, 0.6973, 0.96], ["O", 0.7704, 0.897, 0.7116], ["O", 0.0184, 0.4401, 0.9155], ["O", 0.2515, 0.3104, 0.7272], ["Ta", 0.6442, 0.325, 0.8204], ["O", 0.5357, 0.6833, 0.9095], ["O", 0.0148, 0.8799, 0.6998], ["O", 0.6044, 0.739, 0.7578], ["O", 0.53, 0.4496, 0.7666], ["Ta", 0.3288, 0.4955, 0.8812], ["Ta", 0.6545, 0.1664, 0.9355], ["O", 0.4516, 0.2822, 0.818], ["O", 0.2621, 0.2285, 0.7747], ["O", 0.5392, 0.5166, 0.9609], ["Be", 0.337, 0.3122, 0.8027], ["O", 0.6648, 0.5033, 0.9097], ["Ta", 0.4089, 0.2963, 0.7432], ["O", 0.3016, 0.3529, 0.9119], ["O", 0.0101, 0.4938, 0.656], ["O", 0.005, 0.2129, 0.7553], ["O", 0.8852, 0.3491, 0.7552], ["O", 0.8627, 0.0506, 0.8035], ["O", 0.4019, 0.1798, 0.6546], ["O", 0.6823, 0.8626, 0.6551], ["O", 0.0316, 0.9938, 0.9589], ["O", 0.7213, 0.0594, 0.7541], ["O", 0.4924, 0.9681, 0.6539], ["Be", 0.8991, 0.3778, 0.8916], ["O", 0.9911, 0.6404, 0.7157], ["Be", 0.1336, 0.3273, 0.8224], ["Ta", 0.3251, 0.0069, 0.8925], ["O", 0.5391, 0.9877, 0.9617], ["Be", 0.5976, 0.5772, 0.8435], ["Be", 0.4573, 0.0695, 0.6746], ["O", 0.8183, 0.7058, 0.6568], ["Be", 0.1783, 0.9061, 0.7782], ["O", 0.1219, 0.7854, 0.9616], ["Be", 0.4488, 0.299, 0.856], ["Be", 0.8238, 0.8188, 0.8772], ["Ta", 0.8772, 0.6203, 0.8423], ["Be", 0.4077, 0.5536, 0.6686], ["O", 0.0527, 0.5061, 0.9642], ["O", 0.3129, 0.1946, 0.961], ["O", 0.8074, 0.7973, 0.8024], ["O", 0.2506, 0.8516, 0.7997], ["Ta", 0.1583, 0.6387, 0.9314], ["O", 0.8059, 0.6148, 0.7662], ["O", 0.2736, 0.5933, 0.9077], ["Ta", 0.8601, 0.868, 0.6782], ["O", 0.8666, 0.5114, 0.8742], ["O", 0.883, 0.2501, 0.871], ["O", 0.3433, 0.1528, 0.8698], ["Ta", 0.0111, 0.3452, 0.6746], ["Be", 0.9903, 0.3592, 0.9463], ["Be", 0.5342, 0.851, 0.6648], ["O", 0.8484, 0.8029, 0.9105], ["O", 0.5388, 0.6276, 0.8161], ["Be", 0.3709, 0.9864, 0.7364], ["O", 0.6159, 0.3171, 0.8605], ["O", 0.0032, 0.8174, 0.8411], ["Ta", 0.987, 0.1656, 0.8696], ["O", 0.1594, 0.3593, 0.8649], ["O", 0.2058, 0.8718, 0.7465], ["O", 0.0923, 0.409, 0.712], ["O", 0.7279, 0.4112, 0.7233], ["O", 0.0769, 0.6158, 0.8337], ["Be", 0.4347, 0.3182, 0.6705], ["Ta", 0.658, 0.6408, 0.7837], ["Be", 0.6113, 0.3017, 0.7052], ["O", 0.4414, 0.8813, 0.7502], ["O", 0.85, 0.466, 0.8133], ["Be", 0.7111, 0.4138, 0.8908]]}, "definitions": "The barrier for holes is the channel's valence edge less the insulator's, and that for electrons is the insulator's conduction edge less the channel's. By our own rule, the glass's valence edge passes over one filled level for every 20 anions, which in oxides usually puts it 0.2 to 0.7 eV under the highest, and with nitrogen can put it further. Its conduction edge passes over up to as many empty levels that are spread over fewer than ten atoms.", "run_times": ["r²SCAN and HSE06 on the channel's crystal (4 atoms): 11 s on 16 vCPUs (Intel Xeon).", "melt, quench and vibrations of the glass with PET-MAD, 6 runs (110 atoms): 1,181 to 3,179 s each on 4 vCPUs (AMD EPYC, Intel Xeon).", "r²SCAN relaxation of the glass in the DFT code, 6 runs (110 atoms): 138 to 606 s each on 16 vCPUs (AMD EPYC, Intel Xeon).", "levels of the glass in the DFT code, once with HSE06 and twice with dielectric-dependent PBE0, 6 runs (110 atoms): 315 to 373 s each on 16 vCPUs (AMD EPYC, Intel Xeon).", "melt and quench of the insulator on the channel with PET-MAD, 10 runs (298 atoms): 707 to 2,955 s each on 16 vCPUs (AMD EPYC, Intel Xeon).", "r²SCAN relaxation of the stack in the DFT code, 10 runs (388 atoms): 319 to 701 s each on 16 vCPUs (AMD EPYC, Intel Xeon)."]}